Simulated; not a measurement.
{"formula": "CaY2Au3", "space_group": "P4/mmm", "property": "orbital make-up of the electronic states", "method": {"name": "r²SCAN, with Löwdin's projections of the states", "program": "our DFT code", "known_error": "In our tests on 61 crystals, our DFT code and VASP agreed within 0.05 eV on a centre and 1 point on a share nine times in ten, but another choice of orbitals often changes a share by 10 to 60% of itself, and typically moves a centre by 0.1 eV, or by 0.3 for an early metal's d and 0.7 for a metal's p."}, "notes": ["Our DFT code projects the states on free atoms' orbitals, made orthogonal by Löwdin's method, and our own script averages over energy, so counts and shares are approximate.", "A shell's centre is the mean energy of the middle 80% of its filled states, over all its element's atoms, and its marks are the means around their 10% and 90% points. Its count includes its share of the bonds, so a formally empty shell has one too.", "Energies are from the Fermi level, and states are counted down to −12 eV, or −17 for Y 4d. A shell may have gaps between its marks, so its centre is a mean and needn't be a level. Weight in a distant band can pull a mark far out, and the centre too.", "Densities of states are of both spins, and are converged to about 5%, except beside narrow peaks and in dips. Those at the Fermi level are averaged over about 0.1 eV, so beside a steep edge they take in its tail.", "The rest of the states lies in shells that aren't named, such as most elements' outer s, or in no orbital, as between the atoms. Most metals' empty p shells aren't projected on, so their neighbours' counts and shares take in part of that weight.", "The empty d shell of Ca is projected on for the shares, and not for the counts.", "The d shells of Ca and Y are wide enough to take in part of the neighbours' states, so their weight in the filled states and at the Fermi level can be too high.", "These states are calculated without spin–orbit coupling, which would split Au 5d."], "structure": {"cell": {"a": 3.583, "c": 10.879}, "sites": [["Ca", "1a", 0, 0, 0], ["Y", "2g", 0, 0, 0.3329], ["Au", "1d", 0.5, 0.5, 0.5], ["Au", "2h", 0.5, 0.5, 0.1815]], "relaxed_in": "r²SCAN", "starting_structure": "a calculated one from the Alexandria database"}, "values": {"filled_shells": {"Y 4d": {"electrons_per_atom": 2.2, "centre_eV": -2.64, "lower_mark_eV": -5.6, "upper_mark_eV": -0.3}, "Au 5d": {"electrons_per_atom": 9.6, "centre_eV": -4.93, "lower_mark_eV": -5.6, "upper_mark_eV": -4.1}}, "states_at_the_fermi_level_per_eV_per_atom": 0.59, "mean_states_per_eV_per_atom_in_ranges_from_the_fermi_level": {"−1.5 to 0 eV": 0.49, "−0.3 to 0 eV": 0.61, "0 to 0.3 eV": 0.55, "0 to 1.5 eV": 0.67}, "shares_at_the_fermi_level_percent": {"Y 4d": 43, "Ca 3d": 12, "Au 5d": 7, "the rest": 38}, "states_at_the_fermi_level_per_eV_per_atom_of_its_element": {"Ca 3d": 0.42, "Y 4d": 0.76, "Au 5d": 0.079}}, "ground_state": {"method": "r²SCAN", "program": "our DFT code", "energy_above_hull_meV_per_atom": 33, "magnetic_order": "none"}, "notes_on_the_results": {"notes": ["Within 1.5 eV of the Fermi level the density of states, per eV and atom and averaged over about 0.1 eV, is highest (1.01) at +0.95 eV. Within 1.5 eV of the Fermi level it is lowest (0.17) at the lower end of that range."]}, "run_times": {"this_property": ["Our DFT code, r²SCAN single point with density of states, 2 runs (6 atoms, 400 k-points, 1,944-point k-mesh for the density of states): 34 to 36 s each on 4 vCPUs (AMD EPYC).", "Of these, the runs added for the analysis of the shells (methods run: r²SCAN) used 2.4 vCPU-minutes.", "Of these, the runs added for the analysis of the Fermi level (methods run: r²SCAN) used 2.3 vCPU-minutes.", "A calculation may also rest on runs that weren't added for it."]}}